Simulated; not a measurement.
{"formula": "LiPbBiCl6", "space_group": "P-31c", "property": "Bader charges", "method": {"name": "r²SCAN+rVV10, with Bader's analysis of the density", "program": "our DFT code", "known_error": "In our tests on over 100 crystals, our DFT code's and VASP's mean charges of an element differed by 0.01 e in the median, and by about 0.3 e at most, in perchlorates, where our DFT code's match a calculation with all the electrons."}, "notes": ["A Bader charge is not an oxidation state: in a salt it's usually smaller, and in an alloy it also counts how the atoms share the space.", "Our own script averages the atoms' charges, and gives any maximum of the density on a bond between two like atoms of a non-metal or metalloid to those atoms.", "The values leave out spin–orbit coupling.", "The remaining notes are on the crystal's structure and ground state.", "Without spin–orbit coupling, the gap in r²SCAN+rVV10 of a compound of Pb, Bi or Po can be far wider than the real one, as it is in PbTe and Bi₂Te₃.", "With spin–orbit coupling a gap in r²SCAN+rVV10 is usually too narrow, so it needn't be nearer the real one than the gap without."], "structure": {"cell": {"a": 6.731, "c": 12.445}, "sites": [["Li", "2c", "1/3", "2/3", 0.25], ["Pb", "2b", 0, 0, 0], ["Bi", "2d", "2/3", "1/3", 0.25], ["Cl", "12i", 0.0174, 0.3645, 0.1298]], "relaxed_in": "r²SCAN+rVV10", "starting_structure": "a calculated one from the Alexandria database"}, "values": {"mean_charges_e": {"Li": 0.92, "Pb": 1.38, "Bi": 1.77, "Cl": -0.68}, "mean_basin_volumes_Å3": {"Li": 3.7, "Pb": 24.4, "Bi": 20.2, "Cl": 32.4}}, "ground_state": {"method": "r²SCAN+rVV10", "program": "our DFT code", "energy_above_hull_meV_per_atom": 25, "magnetic_order": "none"}, "run_times": {"this_property": ["Our DFT code, r²SCAN+rVV10 single point with Bader charges (18 atoms, 108 k-points): 14 s on 16 vCPUs (Intel Xeon)."]}}